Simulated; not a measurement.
{"formula": "CaZrV2O8", "space_group": "I-4m2", "property": "point defect", "of": {"defect": "V vacancy", "site": ["V", "2b", 0, 0, 0.5]}, "method": {"name": "r²SCAN supercell at one k-point, searched from several starting structures in PBEsol, corrected for its size, and set against HSE06's band edges", "program": "VASP 6.6.1, with our DFT code for the band edges and the permittivity, and pydefect 0.10.1 for the correction"}, "notes": ["O₂ is taken as no richer than at 1000 K and 1 bar, and all else is at 0 K.", "The remaining notes are on the crystal's structure and ground state.", "In our tests on thirteen oxides of pentavalent V, the gap in r²SCAN was from 13% narrower than the measured one to 30% wider, and more often wider."], "caution": "Some of these results are doubtful; see the notes after them.", "values": {"host_band_gap_eV": 3.98, "stable_charges": null, "transition_levels": [{"charges": "+3/+2", "above_valence_band_eV": 0.85, "below_conduction_band_eV": 3.13}, {"charges": "+2/+1", "above_valence_band_eV": 1.78, "below_conduction_band_eV": 2.2}, {"charges": "+1/-1", "above_valence_band_eV": 2.41, "below_conduction_band_eV": 1.57}, {"charges": "-1/-2", "above_valence_band_eV": 2.51, "below_conduction_band_eV": 1.47}, {"charges": "-2/-3", "above_valence_band_eV": null, "below_conduction_band_eV": null}, {"charges": "-3/-5", "above_valence_band_eV": null, "below_conduction_band_eV": null}], "formation_energy_with_fermi_level_at_valence_band_top_eV": {"+3": 1.44, "+2": 2.29, "+1": 4.07, "0": 6.51, "-1": 8.89, "-2": 11.4, "-3": null, "-4": 17.85, "-5": 20.55}, "formation_energy_with_fermi_level_in_mid_gap_eV": 6.06, "growth_for_these_energies": {"favours_the_defect": "most", "chemical_potentials_from_elements_at_0_K_eV": {"V": -6.22}, "in_equilibrium_with": ["O₂ gas at 1000 K and 1 bar", "solid ZrO₂ from the Materials Project", "solid Ca₂V₂O₇ from the Materials Project"]}, "opposite_growth": {"chemical_potentials_from_elements_at_0_K_eV": {"V": -3.63}, "in_equilibrium_with": ["solid ZrO₂ from the Materials Project", "solid Ca₂V₂O₇ from the Materials Project", "solid V₆O₁₁ from the Materials Project"], "adds_to_formation_energy_eV": 2.59}, "unpaired_electrons": {"+3": 2, "+2": 1, "+1": null, "-1": 0, "-2": 1, "-3": 0, "-5": 0}}, "structure": {"cell": {"a": 7.011, "c": 6.143}, "sites": [["Ca", "2a", 0, 0, 0], ["Zr", "2c", 0, 0.5, 0.25], ["V", "2b", 0, 0, 0.5], ["V", "2d", 0, 0.5, 0.75], ["O", "8i", 0.1964, 0, 0.6649], ["O", "8i", 0.3219, 0, 0.0612]], "relaxed_in": "r²SCAN", "starting_structure": "a calculated one from the Materials Project"}, "ground_state": {"method": "r²SCAN", "program": "our DFT code", "energy_above_hull_meV_per_atom": 0, "magnetic_order": "none"}, "notes_on_the_results": {"notes": ["Charges from +3 to −5 were calculated, in a supercell of 72 atoms whose images lie 9.9 Å apart. There, at one mean-value k-point, away from Γ, VASP relaxed 67 defect structures with PBEsol, and then, with r²SCAN, the best at each charge that the defect held. A relaxation stops, often at its first step in the second functional, once it is predicted to gain under 4 meV more in the first or 8 meV in the second, and that gain is counted. One that runs out of steps may have up to 50 meV left. The size correction (after Kumagai and Oba) uses a static permittivity of 13 to 21 by axis. Of two sites it is on the one that is lowest at a charge of −5, by 2.02 eV in PBEsol. Its other charges were started only there, and on another site its levels may differ.", "Aligned by the mean electrostatic potential, HSE06's valence-band top lies 0.67 eV below r²SCAN's, and its conduction-band bottom 0.45 eV above r²SCAN's, whose gap is 2.86 eV with the supercell's settings. Unless it is said below, a deep level stays put while those edges move, so its depth changes by that edge's shift.", "The level (+1/−1) takes more than one electron at once, but there the charge 0 lies 0.03 eV higher, so near that a negative U isn't shown.", "At a charge of −5, its 4 nearest O (at first 1.71 Å away) move about 0.2 Å outwards. At a charge of −2, with one unpaired electron and 90% of the atoms' spin on two O, one O atom nearby moves 1.7 Å, and then has 1 O at 1.32 Å. At a charge of −1, one O atom nearby moves 2.1 Å, into the empty site, and then has 2 O at 1.46 Å. At a charge of +1, with two unpaired electrons and 94% of the atoms' spin on four O, one O atom nearby moves 2.3 Å, into the empty site, and then has 1 O at 1.33 Å, while one other O atom moves 2.3 Å, and 4 atoms have between them formed 2 O–O bonds of 1.33 Å. At a charge of +2, with one unpaired electron and 96% of the atoms' spin on four O, one O atom nearby moves 1.9 Å, into the empty site, and then has 1 O at 1.29 Å, while one other O atom moves 1.7 Å, and 4 atoms have between them formed 2 O–O bonds of 1.29 Å.", "At a charge of −3 it or the atoms near it can rearrange, but the best such structure that was found misses being stable by 0.42 eV where it comes nearest: its 4 nearest O (at first 1.71 Å away) move by up to 0.3 Å outwards, and two O have formed a bond of 1.50 Å.", "At a charge of +2 the defect can capture an electron from the conduction-band bottom, which frees 2.20 eV. Its luminescence isn't settled, since the run at a charge of +1 with the atoms held didn't finish.", "At a charge of −3 or above, the vacancy's holes can bond the anions around it in many ways. So further starting structures brought those anions together, or moved one towards the empty site. The most promising new structures, if any, were also relaxed in r²SCAN, and count where it finds them clearly lower. A still lower one isn't ruled out. The spin isn't settled, since with no unpaired electrons the charge of +1 lies only about 0.15 eV higher than with two. At a charge of −5 the correction for the cell's size is 3.2 eV. It takes the charge as a point, and hasn't been tested here at so high a charge, so what rests on that state is less sure than usual.", "The closed shell at a charge of −3 came out unstable beside a stable open one, from whose structure it wasn't started. So a lower form or spin of it may have been missed, and its energy and levels aren't settled.", "These numbers aren't settled, and are only for information. The charges that came out stable are +3, +2, +1, −1, −2 and −5. With the Fermi level at the valence-band top, the formation energy came out at 14.87 eV at a charge of −3. Counted from the valence-band top, the runs put the level (−2/−5) at 3.05 eV.", "The size correction reaches 3.2 eV, so the energy at a charge of −4 and −5 is less sure. Its structure at a charge of +3 isn't described here, and may differ by bonds that are broken or made. Each charge's spin was chosen at a k-point that splits degenerate levels, and in PBEsol unless another came close there, so a higher one may be the true one. Only the nearest neighbours are listed, so longer bonds may be left out. In such a compound of V, HSE06's gap may be too wide as well as too narrow, and the levels' depths err with it. The edges' error also passes into the formation energies of charged states, and of those with a shallow or localised carrier."], "on_the_method": {"known_error": "This sort of defect wasn't checked systematically, but donors' levels deeper than 0.1 eV were 0.4 eV from measured ones on average, and anion vacancies' 0.6 eV; formation energies were 0.5 eV off for Schottky and Frenkel pairs, nearly all in halides, and a like calculation of neutral oxygen vacancies was 0.8 eV off."}}, "run_times": {"this_property": ["Our DFT code, r²SCAN single point (12 atoms, 4×4×4 k-mesh): 4 s on 4 vCPUs (AMD EPYC 9R45).", "Our DFT code, HSE06 single point with band energies (12 atoms, 4×4×4 k-mesh, bands at 1 k-point): 28 s on 16 vCPUs (AMD EPYC).", "Our DFT code, r²SCAN single point with band energies (12 atoms, 5×5×5 k-mesh, bands at 4 k-points): 8 s on 4 vCPUs (AMD EPYC).", "Our DFT code, r²SCAN DFPT Γ-point phonons, permittivity and Born charges with their ground state (12 atoms, 5×5×5 k-mesh, further k-points of its own for the field's response): 1.8 min on 4 vCPUs (Intel Xeon Platinum 8488C).", "pydefect, finite-size charge corrections, 79 runs: 2 to 3 s each on 4 vCPUs, summing to 3.0 min.", "Its runs, timed or not, include those on the perfect crystal, and any on an element, but not those behind its hull of competing phases."]}}